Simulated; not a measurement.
{"formula": "RhSbO4", "space_group": "I4_1md", "property": "surface energy and band edges", "of": {"face": "(1 0 1)", "terminations": ["half a plane of Sb, with O at 0.91 Å beneath it as cut", "half a plane of Sb, with O at 0.83 Å beneath it as cut"]}, "method": {"name": "r²SCAN on a slab, with HSE06 for the band edges that are marked so", "program": "dft", "known_error": "In our tests on ten faces, ionisation energies were on average 0.4 eV off in HSE06 and 0.8 in r²SCAN, and up to 1.1 and 1.7 too low (MgO), and seven faces' affinities 0.3 and 0.4 eV off on average, and up to 0.9 and 1.2; the surface energy is untested."}, "notes": ["The band edges given are the crystal's own.", "The surface stress is rough: in our test on one face of a metal, it went from 0.8 to 1.9 N/m with the mesh and the thickness.", "The cut leaves half of one plane on each side, and a face that ends in a whole plane can have very different values.", "The cut breaks 13.5 Sb–O (1.97 to 2.02 Å) and 3.4 Rh–O (2.01 Å) bonds per nm², for the two new faces together.", "The slab's two sides differ, so its energy and stress are their means, and any pair of numbers is in the order of the terminations.", "The slab is bare and stoichiometric. A learned potential (PET-OMat) chose its cut and starting positions, from which r²SCAN relaxed it, with its middle held. A reconstruction may have been missed.", "The values leave out spin–orbit coupling."], "caution": "Some of these results are doubtful; see the notes after them.", "values": {"mean_surface_energy_J_per_m2": 1.71, "ionisation_energy_eV": [5.29, 5.11], "electron_affinity_eV": [4.56, 4.38], "ionisation_energy_hse06_eV": [6.37, 5.68], "electron_affinity_hse06_eV": [4.39, 3.7], "work_function_eV": [5.13, 4.95], "mean_tensile_surface_stress_averaged_over_directions_N_per_m": 1.4, "outer_atoms_move_out_from_slab_middle_A": [{"Sb": -0.11}, {"Sb": -0.08}]}, "structure": {"cell": {"a": 6.553, "c": 6.245}, "sites": [["Rh", "4a", 0, 0, 0], ["Sb", "4a", 0, 0, 0.4926], ["O", "8b", 0, 0.192, 0.7406], ["O", "8b", 0, 0.1924, 0.2511]], "relaxed_in": "r²SCAN", "starting_structure": "a calculated one from the Materials Project", "slab": {"atoms": 120, "thickness_A": 22.6, "surface_cell": {"a": 5.59, "b": 10.82, "gamma": 101.2}}}, "ground_state": {"method": "r²SCAN", "program": "dft", "energy_above_hull_meV_per_atom": 0, "magnetic_order": "none"}, "notes_on_the_results": {"notes": ["The slab has next to no gap, because its faces have states of their own or charge passes between them. Moments or a larger reconstruction could open a gap and lower the energy.", "The band edges in HSE06 rest on its gap for the crystal, of 1.98 eV. In our tests on eight semiconductors of Ru or Ir, HSE06's gaps were 0.3 eV wider than measured on average, and r²SCAN's were the nearer in six.", "HSE06 was run on a mesh that is coarse for a slab with no gap, so its band edges are less sure.", "HSE06 changes the step in potential across the face by 0.5 eV, far more than usual, so its band edges are less sure.", "Another cut of this face gives 1.89 J/m², as the mean of its two sides.", "The remaining notes are on the crystal's structure and ground state.", "An estimate puts this formula's other structure higher. It rests on a stored DFT result in the DFT code's r²SCAN+D4, shifted by a fit to the scale of the DFT code's r²SCAN. Only the shift depends on a structure that a learned potential relaxed.", "In our tests on compounds of Rh, Ir, Pd, Pt or Au with oxygen or a halogen, so narrow a gap in r²SCAN was typically 45 to 65% narrower than HSE06's, which may itself be too wide."]}, "run_times": {"this_property": ["The learned potential PET-OMat, first guess at the structure, which DFT may not use (12 atoms): 15 s on 4 vCPUs (Intel Xeon).", "The learned potential PET-OMat, screening and relaxations of candidate slabs, 3 runs (at most 128 atoms): from 47 s (1 face) to 4.1 min (13 faces) on 16 vCPUs (Intel Xeon), summing to 7.5 min.", "r²SCAN relaxation in a fixed cell, 11 runs (cell with vacuum): from 21 s (36 atoms, 16 k-points, 5 steps) to 8.5 min (120 atoms, 28 k-points, 7 steps) on 16 vCPUs, summing to 17 min.", "r²SCAN single point, 17 runs: from 16 s (36 atoms, 36 k-points, cell with vacuum) to 3.9 min (120 atoms, 50 k-points, cell with vacuum) on 16 vCPUs, summing to 27 min.", "r²SCAN single point, 5 runs: from 20 s (12 atoms, 288 k-points) to 88 s (24 atoms, 144 k-points) on 4 vCPUs (Intel Xeon), summing to 3.4 min.", "r²SCAN single point with band energies, 3 runs (cell with vacuum): from 1.7 min (72 atoms, 81 k-points, bands at 16 k-points) to 4.7 min (120 atoms, 50 k-points, bands at 22 k-points) on 16 vCPUs, summing to 8.1 min.", "r²SCAN single point with band energies, 2 runs (12 atoms, bands at 1 k-point): 6 s (5×5×5 k-mesh) and 8 s (192 k-points) on 4 vCPUs (Intel Xeon).", "HSE06 single point with band energies (12 atoms, 5×5×5 k-mesh, bands at 5 k-points): 43 s on 16 vCPUs (Intel Xeon).", "HSE06 single point, 4 runs (cell with vacuum): from 29 s (36 atoms, 9 k-points) to 5.4 min (72 atoms, 8 k-points) on 16 vCPUs, summing to 12 min.", "Together these used 20 vCPU-hours.", "These runs were for 4 cuts of its faces together."]}}